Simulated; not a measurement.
{"formula": "C16H8O3", "space_group": "P-1", "property": "spin–orbit splittings at the band edges", "method": {"name": "r²SCAN with spin–orbit coupling", "program": "dft", "known_error": "In our tests on 11 semiconductors with no atom heavier than tellurium, r²SCAN's split-off energies were typically 5% under the measured ones (in Carrier and Wei, arXiv:cond-mat/0403409), while its gaps are usually too narrow, and its spin splittings have had only one test against measurement (Sakano et al., arXiv:1205.3005)."}, "notes": ["The bands, and so the gap, were made self-consistent with spin–orbit coupling, with no atom moved.", "The crystal has an inversion, which with time reversal keeps every level twofold, so no band's spins are split.", "Coordinates of k are in the reciprocal axes of the conventional cell.", "The remaining notes are on the crystal's structure and ground state.", "In a crystal of molecules, the gap in r²SCAN+rVV10 was typically 35 to 45% narrower than by G₀W₀ in our tests."], "structure": {"cell": {"a": 6.926, "b": 7.253, "c": 11.313, "alpha": 87.85, "beta": 78.6, "gamma": 82.28}, "sites": [["C", "2i", 0.0176, 0.1385, 0.2141], ["C", "2i", 0.091, 0.5937, 0.2128], ["C", "2i", 0.1017, 0.3062, 0.7614], ["C", "2i", 0.1622, 0.7344, 0.6099], ["C", "2i", 0.1762, 0.779, 0.8089], ["C", "2i", 0.183, 0.2602, 0.6404], ["C", "2i", 0.2155, 0.2564, 0.8503], ["C", "2i", 0.254, 0.5035, 0.2037], ["C", "2i", 0.2539, 0.7708, 0.9131], ["C", "2i", 0.2863, 0.701, 0.702], ["C", "2i", 0.3755, 0.1718, 0.6095], ["C", "2i", 0.4065, 0.1636, 0.8179], ["C", "2i", 0.4441, 0.4039, 0.2008], ["C", "2i", 0.4447, 0.6791, 0.9065], ["C", "2i", 0.4757, 0.6087, 0.6934], ["C", "2i", 0.4883, 0.123, 0.6978], ["H", "2i", 0.0932, 0.2968, 0.5727], ["H", "2i", 0.1534, 0.2908, 0.9438], ["H", "2i", 0.1721, 0.8358, 0.9959], ["H", "2i", 0.3606, 0.9455, 0.3262], ["H", "2i", 0.4379, 0.1425, 0.5156], ["H", "2i", 0.4402, 0.4561, 0.389], ["H", "2i", 0.4944, 0.1211, 0.8858], ["H", "2i", 0.4882, 0.3312, 0.0145], ["O", "2i", 0.0182, 0.1661, 0.3361], ["O", "2i", 0.1608, 0.0604, 0.1492], ["O", "2i", 0.1941, 0.6906, 0.5062]], "relaxed_in": "r²SCAN+rVV10", "starting_structure": "a measured one from the Crystallography Open Database"}, "values": {"r²SCAN_gap_without_the_coupling_eV": 2.12, "r²SCAN_gap_with_the_coupling_eV": 2.12, "valence_top_at": "zone-boundary point k = (0, 0.5, 0)", "conduction_bottom_at": "zone-boundary point k = (0, 0.5, 0.5)", "valence_spin_splitting_meV": 0, "valence_spin_splitting_coefficient_α_eV_Å": 0, "conduction_spin_splitting_meV": 0, "conduction_spin_splitting_coefficient_α_eV_Å": 0}, "ground_state": {"method": "r²SCAN+rVV10", "program": "dft", "energy_above_hull_meV_per_atom": 292, "magnetic_order": "none"}, "notes_on_the_results": {"notes": ["Without the coupling, neither edge is a threefold level that lies clear of the other bands, so no split-off energy is given.", "The remaining notes are on the crystal's structure and ground state.", "Its volume ends 7% smaller than in the measured structure from which it began. The calculation leaves out thermal and zero-point expansion."]}, "run_times": {"this_property": ["r²SCAN single point, 2 runs (54 atoms): 11 s (80 k-points) and 26 s (24 k-points) on 16 vCPUs.", "r²SCAN single point with band energies, 3 runs (54 atoms, 24 k-points): from 18 s (bands at 103 k-points) to 20 s (bands at 81 k-points) on 16 vCPUs, summing to 56 s.", "r²SCAN+SOC single point with band energies (54 atoms, 24 k-points, with a search for the band edges over many further k-points): 24 s on 16 vCPUs (AMD EPYC).", "Together these used 31 vCPU-minutes."]}}